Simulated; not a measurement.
{"formula": "BaSrBiNbO6", "space_group": "P222", "property": "effective masses", "method": {"name": "r²SCAN without spin–orbit coupling or phonons, as the bare bands' conductivity masses, averaged over each edge's carriers at 300 K", "program": "The DFT code and BoltzTraP2 26.3.1", "known_error": "Without spin–orbit coupling, masses in compounds of Tl, Pb, Bi, Po or At can be far off, and in our tests on two lead chalcogenides were about four times the measured ones or more."}, "notes": ["A carrier's mass is the harmonic mean over directions.", "The distance to the next band is the least at one k-point, among the states within 0.1 eV of the edge.", "Spin–orbit coupling on its heavy atoms can change the masses markedly.", "Coordinates of k are in the reciprocal axes of the conventional cell.", "The remaining notes are on the crystal's structure and ground state.", "With spin–orbit coupling a gap in r²SCAN is usually too narrow, so it needn't be nearer the real one than the gap without."], "caution": "The crystal's structure or ground state is in some doubt; see the notes after the results.", "values": {"electron_mass_mₑ": 1.1, "electron_masses_by_direction_mₑ": {"along c": 0.79, "along b": 1.2, "along a": 1.7}, "electron_density_of_states_mass_mₑ": 1.1, "effective_density_of_conduction_states_at_300_K_per_cm3": 3e+19, "conduction_bottom_at": "zone-boundary point k = (0.5, 0.5, 0.5)", "distance_to_the_next_conduction_band_eV": 0.01, "hole_mass_mₑ": 0.7, "hole_masses_by_direction_mₑ": {"along a": 0.66, "along b": 0.67, "along c": 0.77}, "hole_density_of_states_mass_mₑ": 0.76, "effective_density_of_valence_states_at_300_K_per_cm3": 1.7e+19, "valence_top_at": "zone-boundary point k = (0.5, 0.5, 0.5)", "distance_to_the_next_valence_band_eV": 0.0}, "structure": {"cell": {"a": 8.496, "b": 8.582, "c": 8.442}, "sites": [["Ba", "1a", 0, 0, 0], ["Ba", "1b", 0.5, 0, 0], ["Ba", "1d", 0, 0, 0.5], ["Ba", "1h", 0.5, 0.5, 0.5], ["Sr", "1c", 0, 0.5, 0], ["Sr", "1e", 0.5, 0.5, 0], ["Sr", "1f", 0.5, 0, 0.5], ["Sr", "1g", 0, 0.5, 0.5], ["Bi", "4u", 0.249, 0.2599, 0.2557], ["Nb", "4u", 0.2497, 0.2561, 0.7507], ["O", "4u", 0.0186, 0.2478, 0.7033], ["O", "4u", 0.2084, 0.2997, 0.9757], ["O", "4u", 0.2312, 0.4909, 0.6994], ["O", "4u", 0.2581, 0.0336, 0.7887], ["O", "4u", 0.2972, 0.216, 0.5177], ["O", "4u", 0.4777, 0.2875, 0.7896]], "relaxed_in": "r²SCAN", "starting_structure": "a calculated one from the Materials Project"}, "ground_state": {"method": "r²SCAN", "program": "dft", "energy_above_hull_meV_per_atom": 51, "magnetic_order": "none"}, "notes_on_the_results": {"notes": ["The remaining notes are on the crystal's structure and ground state.", "The ground state's band edges weren't searched for again with spin–orbit coupling, so its gap with that may be too wide.", "Without spin–orbit coupling, a wide gap in r²SCAN of an oxide of Bi is typically within about 10% of the measured edge of absorption."]}, "run_times": {"this_property": ["r²SCAN single point with band energies, 6 runs (40 atoms, 3×3×3 k-mesh): from 38 s (bands at 26 k-points) to 9.2 min (bands at 320 k-points) on 16 vCPUs (Intel Xeon), summing to 25 min.", "BoltzTraP2, band interpolation and Boltzmann transport (40 atoms, 13 bands, 392 irreducible k-points): 8 s on 4 vCPUs (AMD EPYC).", "Together these used 6.6 vCPU-hours."]}}